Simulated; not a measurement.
{"formula": "Sr2SnBi4", "space_group": "I4/mmm", "property": "Bader charges", "method": {"name": "r²SCAN+rVV10, with Bader's analysis of the density", "program": "our DFT code", "known_error": "In our tests on over 100 crystals, our DFT code's and VASP's mean charges of an element differed by 0.01 e in the median, and by about 0.3 e at most, in perchlorates, where our DFT code's match a calculation with all the electrons."}, "notes": ["A Bader charge is not an oxidation state: in a salt it's usually smaller, and in an alloy it also counts how the atoms share the space.", "Our own script averages the atoms' charges, and gives any maximum of the density on a bond between two like atoms of a non-metal or metalloid to those atoms.", "Electrons between the atoms, as in an electride, count as an atom's unless the density has a maximum there.", "The values leave out spin–orbit coupling."], "values": {"mean_charges_e": {"Sr": 1.36, "Sn": -0.36, "Bi": -0.59}, "mean_basin_volumes_Å3": {"Sr": 20.8, "Sn": 32.0, "Bi": 40.9}}, "structure": {"cell": {"a": 6.797, "c": 10.264}, "sites": [["Sr", "4c", 0, 0.5, 0], ["Sn", "2a", 0, 0, 0], ["Bi", "8f", 0.25, 0.25, 0.25]], "relaxed_in": "r²SCAN+rVV10", "starting_structure": "a calculated one from the Alexandria database"}, "ground_state": {"method": "r²SCAN+rVV10", "program": "our DFT code", "energy_above_hull_meV_per_atom": 91, "magnetic_order": "none"}, "notes_on_the_results": {"notes": ["The remaining notes are on the crystal's structure and ground state.", "The crystal's relaxation began in space group Fmmm with 7 atoms in the primitive cell, and ended within 0.03 Å of the higher symmetry of space group I4/mmm."]}, "run_times": {"this_property": ["Our DFT code, r²SCAN+rVV10 single point with Bader charges (7 atoms, 7×7×7 k-mesh): 29 s on 4 vCPUs (AMD EPYC)."]}}